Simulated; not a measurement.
{"formula": "La3ScSi2", "space_group": "Immm", "property": "orbital make-up of the electronic states", "method": {"name": "r²SCAN, with Löwdin's projections of the states", "program": "our DFT code", "known_error": "In our tests on 61 crystals, our DFT code and VASP agreed within 0.05 eV on a centre and 1 point on a share nine times in ten, but another choice of orbitals often changes a share by 10 to 60% of itself, and typically moves a centre by 0.1 eV, or by 0.3 for an early metal's d and 0.7 for a metal's p."}, "notes": ["Our DFT code projects the states on free atoms' orbitals, made orthogonal by Löwdin's method, and our own script averages over energy, so counts and shares are approximate.", "A shell's centre is the mean energy of the middle 80% of its filled states, over all its element's atoms, and its marks are the means around their 10% and 90% points. Its count includes its share of the bonds, so a formally empty shell has one too.", "Energies are from the Fermi level, and states are counted down to −12 eV, or −17 for La 5d, Sc 3d and Si 3p. A shell may have gaps between its marks, so its centre is a mean and needn't be a level. Weight in a distant band can pull a mark far out, and the centre too.", "Densities of states are of both spins, and are converged to about 5%, except beside narrow peaks and in dips. Those at the Fermi level are averaged over about 0.1 eV, so beside a steep edge they take in its tail.", "The rest of the states lies in shells that aren't named, such as most elements' outer s, or in no orbital, as between the atoms. Most metals' empty p shells aren't projected on, so their neighbours' counts and shares take in part of that weight.", "The d shells of La and Sc are wide enough to take in part of the neighbours' states, so their weight in the filled states and at the Fermi level can be too high.", "The f shell of La is empty in the free atom, so its count is mixed in from other states, and its weight in the filled states and at the Fermi level depends much on the projection."], "caution": "The crystal's structure or ground state is in some doubt; see the notes after the results.", "values": {"filled_shells": {"La 5d": {"electrons_per_atom": 2.2, "centre_eV": -1.59, "lower_mark_eV": -5.2, "upper_mark_eV": -0.3}, "La 4f": {"electrons_per_atom": 0.1, "centre_eV": -1.1, "lower_mark_eV": -3.2, "upper_mark_eV": -0.2}, "Sc 3d": {"electrons_per_atom": 1.7, "centre_eV": -1.24, "lower_mark_eV": -4.2, "upper_mark_eV": -0.2}, "Si 3p": {"electrons_per_atom": 3.1, "centre_eV": -1.72, "lower_mark_eV": -2.9, "upper_mark_eV": -0.8}}, "states_at_the_fermi_level_per_eV_per_atom": 0.74, "mean_states_per_eV_per_atom_in_ranges_from_the_fermi_level": {"−1.5 to 0 eV": 0.88, "−0.3 to 0 eV": 0.7, "0 to 0.3 eV": 0.82, "0 to 1.5 eV": 1.02}, "shares_at_the_fermi_level_percent": {"La 5d": 53, "Sc 3d": 24, "Si 3p": 8, "La 4f": 6, "the rest": 9}, "states_at_the_fermi_level_per_eV_per_atom_of_its_element": {"La 5d": 0.78, "La 4f": 0.088, "Sc 3d": 1.04, "Si 3p": 0.18}}, "structure": {"cell": {"a": 4.361, "b": 4.675, "c": 16.45}, "sites": [["La", "2a", 0, 0, 0], ["La", "4j", 0.5, 0, 0.1806], ["Sc", "2c", 0.5, 0.5, 0], ["Si", "4j", 0.5, 0, 0.3739]], "relaxed_in": "r²SCAN", "starting_structure": "a calculated one from the Alexandria database"}, "ground_state": {"method": "r²SCAN", "program": "our DFT code", "energy_above_hull_meV_per_atom": 73, "magnetic_order": "ferromagnetic"}, "notes_on_the_results": {"notes": ["Within 1.5 eV of the Fermi level the density of states, per eV and atom and averaged over about 0.1 eV, is highest (1.32) at the upper end of that range. Within 1.5 eV of the Fermi level it is lowest (0.67) at −0.15 eV.", "The remaining notes are on the crystal's structure and ground state.", "DFT often gives a metal weak moments that the real one lacks, so this one's may not be real."]}, "run_times": {"this_property": ["Our DFT code, r²SCAN single point with density of states (6 atoms, 9×9×9 k-mesh, 16×16×16 k-mesh for the density of states, spin-polarised): 2.3 min on 16 vCPUs (Intel Xeon)."]}}